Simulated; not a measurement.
{"formula": "ScNbSnC", "space_group": "P-6m2", "property": "band gap", "method": {"name": "HSE06, without phonons or spin–orbit coupling", "program": "dft", "known_error": "In our tests HSE06 closed several narrow gaps, of up to 0.3 eV, and an optical one of 0.75 eV. A zero can also be false where the real crystal has a lower symmetry."}, "caution": "The crystal's structure or ground state is in some doubt; see the notes after the results.", "structure": {"cell": {"a": 3.264, "c": 14.402}, "sites": [["Sc", "2g", 0, 0, 0.3283], ["Nb", "2h", "1/3", "2/3", 0.1596], ["Sn", "1a", 0, 0, 0], ["Sn", "1d", "1/3", "2/3", 0.5], ["C", "2i", "2/3", "1/3", 0.2412]], "relaxed_in": "r²SCAN", "starting_structure": "a calculated one from the Open Quantum Materials Database"}, "values": {"band_gap_eV": 0.0, "band_gap_with_spin_orbit_eV": null}, "ground_state": {"method": "r²SCAN", "program": "dft", "energy_above_hull_meV_per_atom": 28, "band_gap_eV": 0.0, "band_gap_with_spin_orbit_eV": 0.0, "magnetic_order": "none"}, "notes_on_the_results": {"notes": ["HSE06 with spin–orbit coupling wasn't run, since so plain a metal would have no gap with it either.", "The remaining notes are on the crystal's structure and ground state.", "Another structure of this formula, one from OQMD in space group P6_3mc, lies 11 meV per atom below the crystal."]}, "run_times": {"this_property": ["HSE06 single point with band energies (8 atoms, 128 k-points, bands at 5 k-points): 31 s on 16 vCPUs (AMD EPYC)."]}}